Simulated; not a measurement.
{"material": "amorphous Hf₀.₈Sr₀.₂O₁.₅₄N₀.₁₇ on GaN", "family": "amorphous insulators on GaN and silicon carbide", "design": {"channel": "GaN", "host": "Hf", "guest": "Sr", "share": 0.2, "nitrogen": 0.1}, "what": "one cell of amorphous Hf₀.₈Sr₀.₂O₁.₅₄N₀.₁₇", "formula": "Hf28Sr7N6O54", "method": "Quenched from the melt with the learned potential PET-MAD, which also gave the vibrations, and relaxed with its cell in r²SCAN (our DFT code). The gap with vibrations is from one snapshot, so its difference from the gap at rest is noisy. A gap is at Γ. It passes over one filled level for every 20 anions, and up to as many empty ones that are spread over fewer than ten atoms. The optical permittivity is from r²SCAN in VASP.", "check_against_measurements": {"summary": "Barriers for holes were compared with 18 photoemission values from three groups, mostly of simple oxides on GaN. A change of insulator within one group's values was 0.63 eV off, against 1.03 eV for predicting no change, but among the metal oxides alone it was hardly better than predicting no change. Barriers for electrons failed the same check (1.6 eV off, no better than no change), and oxynitrides, the interface's own dipole and the other properties are unchecked.", "properties": {"barrier for holes": {"bar": "missed, with an error in a change of 0.63 eV, where 0.5 was allowed and predicting no change gives 1.03", "least_change_taken_as_resolved": "0.65 eV"}}, "failed": {"barrier for electrons": "an error in a change of 1.63 eV, against a bar of 0.50 and 1.60 for predicting no change"}}, "known_limit": "Against 12 measured cases on GaN and SiC, ten of this method's conduction edges were within about 0.8 eV, as often high as low. MgO's was about 3 eV too low, and that of an oxide of Al and Ti 1.5 eV too high. So a change in the barrier for electrons between insulators was no better than predicting none.", "caveats": ["By our own rule, a cell is partly crystallised if its cations' strongest Bragg peak is over half a perfect crystal's. Glassy ones have 0.15 to 0.4 of it, and some lie between.", "The hybrid's gaps of these glasses can miss those of real films by about 2 eV either way. Silica's is 9.9 eV against a measured 8.9 (Afanas'ev and Stesmans, 2000), and MgO's barriers on GaN are 2.3 eV for holes and 0.1 for electrons, against a measured 1.2 and 2.8 (Supardan and colleagues, 2019)."], "quench_ps": 13.8, "partly_crystallised": false, "density_g_cm3": 7.414, "optical_permittivity_zz": 3.748, "gap_ev": {"r2scan": 3.776, "hse06": 4.626, "dielectric_dependent_pbe0": 5.503, "dielectric_dependent_pbe0_with_vibrations": 5.331}, "cations": {"Hf": {"anions_around": 5.857, "median_bond_angstrom": 2.094}, "Sr": {"anions_around": 6.143, "median_bond_angstrom": 2.573}}, "largest_force_left_ev_angstrom": 0.059, "structure_from_learned_potential": {"lattice_angstrom": [[11.368, 0.0, 0.0], [0.0, 11.368, 0.0], [0.0, 0.0, 11.368]], "sites_fractional": [["O", 0.7208, 0.7602, 0.4568], ["Hf", 0.85, 0.6274, 0.4504], ["O", 0.591, 0.6458, 0.011], ["N", 0.0979, 0.1591, 0.1953], ["Hf", 0.791, 0.6721, 0.9916], ["O", 0.4661, 0.4149, 0.4083], ["O", 0.418, 0.4623, 0.8468], ["O", 0.3295, 0.5103, 0.6003], ["O", 0.5253, 0.1256, 0.9472], ["O", 0.7724, 0.8148, 0.0983], ["O", 0.0797, 0.2145, 0.4625], ["N", 0.322, 0.1874, 0.3896], ["O", 0.9397, 0.4213, 0.8241], ["Hf", 0.2978, 0.3725, 0.4395], ["Hf", 0.2562, 0.9317, 0.7533], ["Hf", 0.9666, 0.7274, 0.6994], ["O", 0.4708, 0.8772, 0.0738], ["Sr", 0.5481, 0.1459, 0.3504], ["O", 0.6413, 0.0703, 0.7325], ["O", 0.8852, 0.0766, 0.5208], ["Hf", 0.19, 0.6295, 0.551], ["Hf", 0.9927, 0.3816, 0.4299], ["Hf", 0.6019, 0.4135, 0.515], ["Sr", 0.8361, 0.3446, 0.1433], ["O", 0.1485, 0.0713, 0.6992], ["O", 0.9623, 0.9547, 0.0254], ["O", 0.8013, 0.5519, 0.1104], ["O", 0.5122, 0.6849, 0.7979], ["N", 0.2063, 0.9373, 0.9565], ["O", 0.1804, 0.6586, 0.96], ["Hf", 0.5771, 0.524, 0.8731], ["Hf", 0.5163, 0.2625, 0.066], ["O", 0.9472, 0.5212, 0.3319], ["Hf", 0.9943, 0.0022, 0.6517], ["O", 0.1455, 0.4748, 0.4665], ["O", 0.6745, 0.2591, 0.4923], ["Hf", 0.2311, 0.1244, 0.5321], ["Sr", 0.647, 0.7854, 0.6581], ["O", 0.6271, 0.4787, 0.6805], ["O", 0.6198, 0.2907, 0.2013], ["O", 0.0309, 0.7495, 0.1285], ["O", 0.5993, 0.4003, 0.9947], ["Hf", 0.3534, 0.3656, 0.7153], ["Sr", 0.3134, 0.637, 0.7987], ["N", 0.4231, 0.9393, 0.8401], ["O", 0.2313, 0.3804, 0.277], ["Hf", 0.2717, 0.2174, 0.2156], ["Hf", 0.8066, 0.4712, 0.7097], ["Sr", 0.1291, 0.5632, 0.203], ["O", 0.2616, 0.785, 0.6542], ["O", 0.2609, 0.1487, 0.0352], ["Sr", 0.6088, 0.5223, 0.2023], ["O", 0.8276, 0.2135, 0.9781], ["Hf", 0.5384, 0.8007, 0.9292], ["Hf", 0.9112, 0.8707, 0.184], ["O", 0.2496, 0.286, 0.5941], ["Hf", 0.2272, 0.3134, 0.9545], ["O", 0.1989, 0.4215, 0.8163], ["Hf", 0.068, 0.5332, 0.886], ["Hf", 0.0852, 0.8244, 0.3998], ["O", 0.9118, 0.7819, 0.346], ["O", 0.0622, 0.9431, 0.2682], ["Hf", 0.9977, 0.1124, 0.3379], ["O", 0.0592, 0.8702, 0.7658], ["Hf", 0.7961, 0.9179, 0.4486], ["O", 0.6997, 0.5203, 0.4191], ["Hf", 0.9168, 0.2449, 0.8424], ["Hf", 0.0969, 0.0749, 0.0348], ["Hf", 0.4735, 0.1154, 0.7621], ["O", 0.3589, 0.0432, 0.6373], ["N", 0.9487, 0.6839, 0.8886], ["O", 0.493, 0.2704, 0.6601], ["O", 0.3378, 0.2264, 0.8317], ["Hf", 0.3808, 0.0079, 0.0089], ["O", 0.7501, 0.5551, 0.8561], ["O", 0.1047, 0.4296, 0.0281], ["Hf", 0.7401, 0.1451, 0.6089], ["O", 0.6966, 0.8261, 0.8714], ["N", 0.023, 0.7032, 0.5261], ["O", 0.8872, 0.0886, 0.7597], ["O", 0.4315, 0.1246, 0.167], ["Hf", 0.0763, 0.8011, 0.9663], ["O", 0.0763, 0.2055, 0.9162], ["O", 0.6606, 0.011, 0.4979], ["O", 0.8414, 0.0045, 0.2949], ["O", 0.1042, 0.9768, 0.4935], ["O", 0.8696, 0.872, 0.6177], ["O", 0.9064, 0.2654, 0.3251], ["O", 0.7926, 0.2896, 0.7096], ["Sr", 0.7479, 0.02, 0.9329], ["O", 0.1037, 0.6071, 0.7183], ["O", 0.2157, 0.7113, 0.3895], ["O", 0.8183, 0.6405, 0.6409], ["O", 0.8934, 0.4503, 0.5512], ["O", 0.3556, 0.3407, 0.0822]]}, "structure_after_r2scan": {"lattice_angstrom": [[11.75, 0.121, 0.063], [0.121, 11.256, 0.202], [0.063, 0.202, 11.113]], "sites_fractional": [["O", 0.7282, 0.7648, 0.4485], ["Hf", 0.8517, 0.628, 0.4463], ["O", 0.5882, 0.6388, 0.0115], ["N", 0.1109, 0.1758, 0.2087], ["Hf", 0.7856, 0.6698, 0.9906], ["O", 0.4728, 0.4337, 0.4093], ["O", 0.4242, 0.4639, 0.8411], ["O", 0.3269, 0.5164, 0.5989], ["O", 0.523, 0.1197, 0.9494], ["O", 0.7727, 0.8229, 0.0891], ["O", 0.0779, 0.2181, 0.4717], ["N", 0.3299, 0.2006, 0.3965], ["O", 0.942, 0.4123, 0.827], ["Hf", 0.3087, 0.3865, 0.4388], ["Hf", 0.2576, 0.9345, 0.759], ["Hf", 0.9654, 0.7257, 0.6961], ["O", 0.4671, 0.8634, 0.0781], ["Sr", 0.5418, 0.1413, 0.3623], ["O", 0.6389, 0.0753, 0.7336], ["O", 0.8853, 0.0818, 0.5163], ["Hf", 0.1883, 0.6336, 0.5483], ["Hf", 0.0009, 0.3885, 0.4301], ["Hf", 0.6005, 0.4111, 0.5226], ["Sr", 0.8106, 0.3385, 0.1464], ["O", 0.1444, 0.0676, 0.6945], ["O", 0.9658, 0.9569, 0.0126], ["O", 0.7857, 0.5523, 0.1205], ["O", 0.5078, 0.6867, 0.794], ["N", 0.2083, 0.9258, 0.9574], ["O", 0.1694, 0.65, 0.9638], ["Hf", 0.5794, 0.5202, 0.8681], ["Hf", 0.5099, 0.2585, 0.0649], ["O", 0.9527, 0.5315, 0.3292], ["Hf", 0.9952, 0.0011, 0.6465], ["O", 0.1501, 0.4811, 0.4598], ["O", 0.6735, 0.2574, 0.4931], ["Hf", 0.23, 0.1375, 0.5355], ["Sr", 0.6497, 0.7808, 0.6509], ["O", 0.6346, 0.4793, 0.6846], ["O", 0.6045, 0.2894, 0.2067], ["O", 0.024, 0.7495, 0.1284], ["O", 0.6021, 0.3857, 0.9845], ["Hf", 0.3508, 0.3682, 0.7197], ["Sr", 0.3115, 0.6364, 0.807], ["N", 0.4241, 0.9407, 0.842], ["O", 0.253, 0.3952, 0.2718], ["Hf", 0.2779, 0.2236, 0.2205], ["Hf", 0.8108, 0.4679, 0.713], ["Sr", 0.1291, 0.5624, 0.1933], ["O", 0.2584, 0.7905, 0.6615], ["O", 0.2587, 0.1322, 0.0472], ["Sr", 0.5976, 0.5268, 0.2174], ["O", 0.8257, 0.2052, 0.9824], ["Hf", 0.5366, 0.7961, 0.9269], ["Hf", 0.9069, 0.876, 0.1726], ["O", 0.2476, 0.2956, 0.5954], ["Hf", 0.2146, 0.2971, 0.958], ["O", 0.2024, 0.4181, 0.821], ["Hf", 0.0653, 0.5267, 0.8855], ["Hf", 0.0833, 0.8279, 0.3833], ["O", 0.9137, 0.7908, 0.3409], ["O", 0.0644, 0.953, 0.2355], ["Hf", 0.0007, 0.1207, 0.3407], ["O", 0.053, 0.8659, 0.7659], ["Hf", 0.8032, 0.9227, 0.4445], ["O", 0.7044, 0.5198, 0.4285], ["Hf", 0.9213, 0.2332, 0.8495], ["Hf", 0.1046, 0.0558, 0.065], ["Hf", 0.4727, 0.1137, 0.7624], ["O", 0.3566, 0.0499, 0.6392], ["N", 0.945, 0.6759, 0.8893], ["O", 0.4884, 0.2804, 0.652], ["O", 0.3371, 0.2199, 0.8333], ["Hf", 0.3826, 0.001, 0.0153], ["O", 0.7499, 0.5521, 0.8588], ["O", 0.1017, 0.4187, 0.0309], ["Hf", 0.7459, 0.1451, 0.6122], ["O", 0.691, 0.8197, 0.867], ["N", 0.0264, 0.7098, 0.5201], ["O", 0.8879, 0.0835, 0.7584], ["O", 0.4315, 0.1195, 0.1726], ["Hf", 0.0708, 0.7994, 0.9584], ["O", 0.0724, 0.1896, 0.9315], ["O", 0.6687, 0.0086, 0.5013], ["O", 0.8519, 0.0144, 0.2869], ["O", 0.0915, 0.9814, 0.475], ["O", 0.8723, 0.8733, 0.6157], ["O", 0.9146, 0.2764, 0.3252], ["O", 0.7967, 0.2871, 0.7114], ["Sr", 0.7448, 0.014, 0.9295], ["O", 0.1044, 0.6059, 0.7175], ["O", 0.2172, 0.7226, 0.3849], ["O", 0.8228, 0.6403, 0.6385], ["O", 0.904, 0.4533, 0.5538], ["O", 0.3507, 0.3318, 0.0706]]}, "run_times": ["r²SCAN and HSE06 on the channel's crystal in our DFT code (4 atoms): 11 s on 16 vCPUs (Intel Xeon).", "melt, quench and vibrations of the glass with PET-MAD, 6 runs (95 atoms): 1,537 to 1,838 s each on 4 vCPUs (AMD EPYC).", "r²SCAN relaxation of the glass in our DFT code, 6 runs (95 atoms): 210 to 334 s each on 16 vCPUs (AMD EPYC).", "levels of the glass in our DFT code, once with HSE06 and twice with dielectric-dependent PBE0, 6 runs (95 atoms): 499 to 830 s each on 16 vCPUs (AMD EPYC, Intel Xeon).", "melt and quench of the insulator on the channel with PET-MAD, 10 runs (285 atoms): 581 to 1,818 s each on 16 vCPUs (AMD EPYC, Intel Xeon).", "r²SCAN relaxation of the stack in our DFT code, 10 runs (375 atoms): 458 to 1,048 s each on 16 vCPUs (AMD EPYC)."]}